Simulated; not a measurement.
{"formula": "Cu3Ag", "space_group": "P6_3/mmc", "property": "electric field gradients and quadrupole couplings", "method": {"name": "r²SCAN", "program": "dft", "known_error": "In our tests on 74 crystals, 83 quadrupole couplings of various elements lay typically 10% from the measured ones, and within 25% four times in five, though small ones can be far off."}, "caution": "Some of these results are doubtful; see the notes after them.", "structure": {"cell": {"a": 5.292, "c": 4.273}, "sites": [["Cu", "6h", 0.8399, 0.6798, 0.25], ["Ag", "2c", "1/3", "2/3", 0.25]], "relaxed_in": "r²SCAN", "starting_structure": "a calculated one from the Alexandria database"}, "values": {"sites": null}, "ground_state": {"method": "r²SCAN", "program": "dft", "energy_above_hull_meV_per_atom": 102, "magnetic_order": "none"}, "notes_on_the_results": {"notes": ["The gradients are for atoms at rest. Vzz is the tensor's principal value of largest size, in 10²¹ V/m², and η its asymmetry. C_Q is the size of eQVzz/h, for ⁶³Cu, which has spin 3/2 and Q = −220 mb (Stone, IAEA, INDC(NDS)-0833, 2021). None is given as a value, since a gradient at Cu didn't settle.", "The gradient at Cu didn't settle, since its Vzz of about +0.39 changes by 0.18 on a coarser mesh of k-points.", "Vzz at other sites: Ag +0.72. Vzz at Ag is unsure, since it changes much with the k-points.", "At another element's site that isn't called unsure, a coarser mesh of k-points may change the gradient by up to a quarter, or by 0.04 × 10²¹ V/m² where it is small.", "The remaining notes are on the crystal's structure and ground state.", "Another structure of this formula, one from OQMD in space group P4/nmm, lies 44 meV per atom below the crystal."]}, "run_times": {"this_property": ["r²SCAN single point with electric field gradients (8 atoms, 4,864 k-points): 11 s on 16 vCPUs (AMD EPYC).", "r²SCAN single point with electric field gradients (8 atoms, 2,160 k-points): 38 s on 4 vCPUs (Intel Xeon).", "Together these used 5.5 vCPU-minutes."]}}